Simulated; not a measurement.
{"formula": "C2H3Cl3GaN", "space_group": "Pnma", "property": "lattice thermal conductivity", "of": {"temperature_K": 300}, "method": {"name": "harmonic phonons by finite displacements in r²SCAN+rVV10", "program": "Our DFT code for the forces and phonopy 4.13 for the interpolation, with our own scripts for the force constants and sums", "known_error": "In our tests of r²SCAN, 11 of 136 crystals with a measured structure had an imaginary mode, and in 7 crystals whose lowest mode was at 20i to 73i cm⁻¹, VASP's lay within 9 cm⁻¹ of it."}, "notes": ["The low modes, which move whole molecules or free atoms against one another, weren't tested against measurement.", "The remaining notes are on the crystal's structure and ground state.", "In a crystal of molecules, the gap in r²SCAN+rVV10 was typically 35 to 45% narrower than by G₀W₀ in our tests."], "caution": "Some of these results are doubtful; see the notes after them.", "structure": {"cell": {"a": 9.061, "b": 7.246, "c": 10.917}, "sites": [["Ga", "4c", 0.0881, 0.25, 0.1454], ["C", "4c", 0.149, 0.25, 0.5512], ["C", "4c", 0.287, 0.25, 0.4884], ["N", "4c", 0.3983, 0.25, 0.4382], ["H", "4c", 0.0595, 0.25, 0.4842], ["H", "8d", 0.1419, 0.127, 0.6087], ["Cl", "4c", 0.2501, 0.25, 1.001], ["Cl", "8d", 0.0923, 0.0016, 0.2534]], "relaxed_in": "r²SCAN+rVV10", "starting_structure": "a measured one from the Crystallography Open Database"}, "values": {"conductivity_W_per_m_K": null}, "ground_state": {"method": "r²SCAN+rVV10", "program": "our DFT code", "energy_above_hull_meV_per_atom": 200, "magnetic_order": "none"}, "notes_on_the_results": {"notes": ["No conductivity was calculated, since the Boltzmann equation needs every phonon to be real.", "There are imaginary modes at 8 of the 8 wavevectors that were calculated. The lowest calculated mode is 113i cm⁻¹ at Γ. It has 94% of its kinetic energy on H. H moves furthest. So the crystal would distort at 0 K, unless zero-point motion prevents it. Heat can make such a structure stable, which harmonic phonons can't show."]}, "run_times": {"this_property": ["Our DFT code, r²SCAN+rVV10 single point (40 atoms, 16 k-points): 35 s on 4 vCPUs (Intel Xeon).", "Our DFT code, r²SCAN+rVV10 single point, 150 runs: from 8 s (40 atoms, 16 k-points) to 56 s (80 atoms, 8 k-points) on 16 vCPUs, summing to 51 min.", "Our DFT code, r²SCAN DFPT permittivity and Born charges with their ground state (40 atoms, 16 k-points, further k-points of its own for the field's response): 33 s on 16 vCPUs (Intel Xeon).", "phonopy, phonon spectrum and thermal properties from given force constants (40 atoms): 26 s on 4 vCPUs (Intel Xeon).", "phonopy, phonon density of states from given force constants (40 atoms): 3 s on 4 vCPUs (Intel Xeon).", "Together these used 14 vCPU-hours."]}}